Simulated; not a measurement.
{"formula": "LaCuS2", "space_group": "P2_1/c", "property": "point defect", "of": {"defect": "F on S's site", "site": ["S", "4e", 0.092, 0.7261, 0.4984]}, "method": {"name": "HSE06 supercell at one k-point, with the atoms held where r²SCAN left them after a search in PBEsol, and corrected for its size", "program": "VASP 6.6.1, with our DFT code for the band gap and the permittivities, and pydefect 0.10.1 for the correction", "known_error": "Twenty donors' levels were 0.13 eV from measured ones on average, but the eight deeper than 0.1 eV were 0.3 off and the worst 1.2."}, "notes": ["Only the nearest neighbours are listed, so longer bonds may be left out.", "A shallow level's depth isn't the hybrid's own, since the model takes its mass and permittivity from the study in r²SCAN.", "The remaining notes are on the crystal's structure and ground state.", "A real form can lie above another if it is made at high pressure or temperature. DFT can also misrank two forms, as r²SCAN puts rutile above anatase, and hcp Co above bcc.", "r²SCAN puts Cu's and Ag's filled d levels too high, so such a compound's gap is typically 0.6 to 1.1 eV too narrow, and can close."], "caution": "Some of these results are doubtful; see the notes after them.", "structure": {"cell": {"a": 6.618, "b": 7.311, "c": 6.929, "beta": 98.05}, "sites": [["La", "4e", 0.1898, 0.0534, 0.301], ["Cu", "4e", 0.4258, 0.6608, 0.4496], ["S", "4e", 0.092, 0.7261, 0.4984], ["S", "4e", 0.4156, 0.1173, 0.725]], "relaxed_in": "r²SCAN", "starting_structure": "a measured one from the Crystallography Open Database"}, "values": {"host_band_gap_eV": 2.19, "stable_charges": [1, 0], "further_charges_may_be_stable": true, "transition_levels": [{"charges": "+1/0", "above_valence_band_eV": 2.17, "below_conduction_band_eV": 0.02, "kind": "shallow donor"}]}, "ground_state": {"method": "r²SCAN", "program": "our DFT code", "energy_above_hull_meV_per_atom": 12, "magnetic_order": "none"}, "notes_on_the_results": {"notes": ["Charges from +1 to −1 were calculated, in a supercell of 48 atoms whose images lie 9.9 Å apart. There, at one mean-value k-point, away from Γ, VASP relaxed eight defect structures with PBEsol, and then, with r²SCAN, the best at each charge that the defect held. A relaxation stops, often at its first step in the second functional, once it is predicted to gain under 4 meV more in the first or 8 meV in the second, and that gain is counted. One that runs out of steps may have up to 50 meV left. The size correction (after Kumagai and Oba) uses a static permittivity of 16.2 to 20.0 by axis. Of two sites it is on the one that is lowest at a charge of +1, by 0.37 eV in PBEsol. Its other charges were started only there, and on another site its levels may differ.", "VASP then ran HSE06 on two of the defect's structures and on the perfect cell, with the atoms held. Those are the states that were stable in r²SCAN or might become so, and the hybrid hasn't tested any other charge. The valence-band top is the perfect cell's highest level, moved by r²SCAN's step from its k-point to the true top, and the gap of 2.2 eV is HSE06's by our DFT code.", "As the Fermi level rises through the gap, the defect's charge goes from +1 to 0. (+1/0) is shallow: no deeper state of its electron was found, and a hydrogen-like model with a calculated band mass of 0.6 free-electron masses binds it by roughly 0.024 eV. No negative state was found to be stable in the gap.", "Counting from the valence-band top, the study from r²SCAN's energies, in the same gap, has (+1/0) shallow, about 0.024 eV from the conduction-band bottom by a hydrogen-like model.", "At a charge of +1, it has 3 La at 2.47 to 2.76 Å, where S had 1 Cu at 2.33 Å and 4 La at 2.87 to 2.96 Å (of which 1 La is now 3.67 Å away and 1 Cu is now 3.34 Å away), and lies 0.7 Å off the site.", "In HSE06 some of the charge is in a band at a charge of 0, so that state is left out.", "Much of the conduction-band bottom lies on La, whose 4f levels r²SCAN misplaces, so the defect's levels are less sure than usual. At a charge of −1 the extra electrons spread widely from each of the search's usual starting structures that settled in PBEsol, whose conduction band lies too low. So three distorted starting structures were relaxed again at a k-point where that band lies 0.16 eV higher. None gave a settled structure with those electrons localised in the gap. A DX centre isn't ruled out.", "These further numbers aren't settled. A state at a charge of 0 isn't counted, since some of the charge is in a band. If it is counted, then by HSE06's own states, at +1 and 0, (+1/0) lies 0.06 eV inside the conduction band. The energy of so spread an electron depends on the cell. At its one k-point, the perfect crystal's lowest empty level lies 0.35 eV above the conduction-band bottom, and the electron gains up to 0.13 eV by exchange with itself.", "The remaining notes are on the crystal's structure and ground state.", "The crystal lies 12 meV per atom above another structure of this formula, one from our own calculations in space group Pnma."]}, "run_times": {"this_property": ["Our DFT code, r²SCAN single point (16 atoms, 36 k-points): 17 s on 4 vCPUs (AMD EPYC).", "Our DFT code, HSE06 single point (16 atoms, 36 k-points): 2.6 min on 16 vCPUs (AMD EPYC).", "Our DFT code, r²SCAN single point with band energies (16 atoms, 60 k-points, bands at 4 k-points): 18 s on 4 vCPUs (AMD EPYC).", "Our DFT code, r²SCAN DFPT Γ-point phonons, permittivity and Born charges with their ground state (16 atoms, 48 k-points, 5×5×5 k-mesh for the density and further k-points of its own for the field's response): 2.1 min on 16 vCPUs (AMD EPYC).", "pydefect, finite-size charge corrections, 8 runs: 2 to 3 s each on 4 vCPUs, summing to 17 s.", "Its runs, timed or not, include those on the perfect crystal, and the semilocal search for the defect's structures."]}}